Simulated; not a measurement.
{"material": "amorphous Ta₆₄Zr₂₆Al₁₀ oxide", "nominal_atomic_percent": {"Al": 3.06, "O": 69.42, "Ta": 19.57, "Zr": 7.95}, "how_its_cells_were_made": "The learned potential PET-MAD-S 1.6 cooled 6 melts of about 99 atoms (starting temperature 4200 to 4500 K) at 93 to 99 K/ps, with its pressure corrected to DFT's, to 45% of their starting temperature, and then to 300 K in a few ps. VASP, in r²SCAN+rVV10 without spin, then relaxed each glass's atoms and volume at 0 K. Springs kept the hot anions from pairing. So fast a quench leaves more disorder than a real glass has, and the composition may really crystallise or unmix.", "cell": "Number 4 of 6. One cell's values scatter about the glass's.", "atoms_in_the_cell": {"Al": 3, "O": 68, "Ta": 19, "Zr": 8}, "structure": {"method": "A learned potential's quench, last relaxed in r²SCAN+rVV10 by our DFT code.", "cubic_cell_side_angstrom": 10.941, "positions_angstrom": {"Al": [[7.61, 0.49, 8.72], [7.12, 7.24, 10.12], [7.68, 8.62, 3.95]], "O": [[5.39, 3.22, 2.42], [2.71, 8.31, 5.01], [1.51, 6.59, 2.37], [6.84, 6.15, 1.94], [2.89, 10.47, 10.11], [6.23, 7.83, 8.72], [8.9, 1.48, 9.35], [2.25, 1.74, 2.5], [1.37, 3.62, 6.25], [4.59, 5.36, 8.65], [2.88, 8.7, 1.1], [6.05, 5.9, 10.63], [8.87, 7.77, 2.64], [1.48, 5.95, 5.01], [0.61, 8.9, 3.29], [1.39, 6.56, 10.47], [0.01, 8.58, 6.01], [9.96, 5.8, 4.19], [7.59, 4.41, 4.31], [2.5, 4.2, 3.59], [6.24, 8.44, 0.35], [3.75, 7.58, 9.89], [10.92, 3.46, 3.22], [3.77, 3.07, 6.34], [9.08, 9.72, 4.38], [4.83, 10.83, 0.92], [4.22, 7.36, 2.8], [1.58, 10.8, 5.56], [10.04, 10.88, 6.32], [7.04, 1.15, 2.11], [10.7, 0.64, 3.32], [5.88, 2.47, 4.87], [4.27, 5.09, 1.12], [6.94, 9.5, 5.41], [3.6, 2.0, 0.27], [0.89, 0.62, 0.63], [10.49, 4.69, 9.6], [8.76, 7.44, 10.74], [0.36, 5.85, 7.53], [7.32, 6.89, 4.27], [4.74, 0.39, 5.31], [8.37, 10.09, 7.84], [6.98, 1.07, 7.1], [3.4, 8.54, 7.4], [4.04, 0.41, 7.67], [7.87, 5.58, 9.08], [6.71, 9.47, 2.73], [1.47, 3.94, 0.98], [10.08, 2.34, 0.7], [8.25, 6.11, 6.42], [10.79, 10.51, 9.2], [9.57, 3.89, 7.25], [6.43, 0.14, 9.95], [6.56, 3.33, 10.67], [5.24, 2.4, 8.56], [6.46, 4.17, 6.89], [8.62, 10.16, 0.7], [4.76, 5.06, 4.8], [9.44, 7.78, 8.22], [10.07, 5.62, 1.65], [1.02, 8.47, 8.28], [5.57, 6.98, 6.39], [3.11, 5.96, 6.84], [3.03, 10.11, 3.15], [8.17, 1.38, 4.59], [0.29, 8.77, 0.42], [7.93, 3.89, 2.07], [0.72, 2.37, 8.96]], "Ta": [[5.13, 1.79, 6.59], [3.05, 4.59, 5.46], [9.52, 8.56, 1.02], [0.36, 5.26, 0.22], [0.36, 3.89, 7.74], [8.09, 10.85, 5.85], [10.27, 9.41, 7.72], [0.34, 1.95, 2.16], [2.58, 8.23, 3.05], [6.46, 5.56, 5.58], [8.42, 5.72, 3.01], [7.1, 2.53, 3.51], [6.67, 10.45, 1.2], [4.64, 7.17, 8.07], [10.61, 1.3, 10.07], [6.24, 4.48, 1.14], [0.66, 5.28, 3.43], [9.25, 5.93, 7.87], [0.06, 10.1, 4.57]], "Zr": [[6.16, 4.28, 8.91], [4.67, 7.25, 0.83], [4.49, 0.82, 9.73], [3.37, 10.14, 5.97], [1.66, 7.37, 6.6], [1.96, 8.62, 10.11], [3.38, 3.39, 1.79], [2.85, 0.04, 1.31]]}}, "density": {"method": "The volume that VASP's r²SCAN+rVV10 gave after the learned potential's quench.", "known_error": "It was 4% from the measured density (root mean square) in 45 oxide glasses and dense films.", "g_per_cm3": 6.77}, "thermal_conductivity": {"method": "Calculated by the harmonic theory of Allen and Feldman, in r²SCAN+rVV10 without spin, by our plane-wave PAW DFT code. That relaxed the cell's atoms again at its volume, to 0.003 eV/Å, and found its force constants by perturbation theory, at 500 eV and Γ. They were interpolated to 4×4×4 wavevectors, with the long-ranged forces of the Born charges. A mode's diffusivity sums its couplings to the others by the heat flux, and we gave that sum's delta function a Gaussian's standard deviation of 1.2 meV, which is four spacings of the lower half of the modes. The modes have Bose–Einstein statistics, and the structure is frozen at every temperature. Anharmonicity, the long free paths of sound waves, any electrons' heat and a film's interfaces are left out.", "known_error": "It usually reads low, and it failed its check on films. For about 55 bulk oxide glasses at room temperature, it gave a median 0.8 of the measured value, and 0.65 to 1.1 for eight in ten. About a quarter of those were measured as diffusivities, which we multiplied by our own heat capacities. For 19 oxide and nitride films the median was 0.8 too, but that range was 0.5 to 1.6, and it predicted the changes between one laboratory's films no better than assuming none. In–Zn and In–Ga–Zn oxides read 0.45 to 0.75, and no oxide of Hf or Zr could be checked. Other temperatures are nearly unchecked, and the cold values can be much lower still, as Si₃N₄'s was at 100 K.", "cautions": ["Some of these results are doubtful; see the notes after them."], "at_300_k_w_per_m_k": 0.745, "along_x_y_and_z_at_300_k_w_per_m_k": [0.728, 0.737, 0.77], "by_temperature_w_per_m_k": {"100 K": 0.376, "150 K": 0.514, "200 K": 0.615, "250 K": 0.69, "300 K": 0.745, "400 K": 0.816, "500 K": 0.858, "600 K": 0.883}, "notes_on_the_results": {"cautions": ["In this cell, some interpolated modes away from Γ are imaginary, and are left out."]}}, "dielectric_response": {"method": "Perturbation theory in r²SCAN+rVV10 by our DFT code, on a shifted 2×2×2 mesh, with the ions' part from the harmonic modes at Γ. One soft mode can dominate that part in a cell.", "known_error": "These weren't themselves checked against measurements. In 356 oxide cells both constants were a median 2% above those of a method in VASP, whose static constant erred by about 25% against measured oxides. That one was 1.6 to 1.8 times too high for five of nine films with much La or Zr, and only 0.4 to 0.6 of the four highest measured constants, those of Nb₂O₅, SrTa₂O₆, LaLuO₃ and a bismuth borate.", "electronic_dielectric_constant": 4.21, "static_dielectric_constant": 18.0, "mean_born_charges_e": {"Al": 3.29, "O": -2.41, "Ta": 5.86, "Zr": 5.32}}, "run_times": ["r²SCAN+rVV10 relaxation, perturbation theory with a field and Allen–Feldman sums in our DFT code (98 atoms): 591 s on 16 vCPUs (AMD EPYC)."]}